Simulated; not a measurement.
{"formula": "EuNi2", "space_group": "Fd-3m", "property": "Mössbauer parameters", "of": {"nucleus": "151Eu"}, "method": {"name": "r²SCAN", "program": "dft", "known_error": "In our tests its isomer shifts missed 26 measured ones by 1.3 mm/s on average, of a range of 14."}, "notes": ["The parameters are for atoms at rest. Velocities are for the γ ray of 21.54 keV.", "The isomer shift is against EuF₃, from the density at the nucleus by a straight line that is fitted to the measured shifts of 26 sites. It spreads the shifts of Eu(II) about half as widely again as they are measured. For Eu(III) it has held only in oxides and a fluoride. Beside Cl and Br, r²SCAN left that ion partly divalent, and its shift 4 mm/s too low.", "In a metal, Eu that is really trivalent or of intermediate valence can come out too nearly divalent, with a shift that is several mm/s too low.", "The remaining notes are on the crystal's structure and ground state.", "r²SCAN puts Eu's filled 4f levels too high, which narrows the gap of a compound of divalent Eu or closes it, and its volume can be 5% too small.", "r²SCAN can choose the wrong magnetic order in a metal."], "values": {"sites": {"Eu": {"isomer_shift_mm_per_s": -2.5, "quadrupole_coupling_mm_per_s": 0}}}, "structure": {"origin_choice": 2, "cell": {"a": 7.216}, "sites": [["Eu", "8a", 0.125, 0.125, 0.125], ["Ni", "16d", 0.5, 0.5, 0.5]], "relaxed_in": "r²SCAN", "starting_structure": "a calculated one from the Open Quantum Materials Database"}, "ground_state": {"method": "r²SCAN", "program": "dft", "energy_above_hull_meV_per_atom": 0, "magnetic_order": "ferrimagnetic"}, "notes_on_the_results": {"notes": ["No hyperfine field is given, since in our tests at Eu and Gd its contact part was 3 to 8 times the whole measured field."]}, "run_times": {"this_property": ["r²SCAN single point with electric field gradients (6 atoms, 16×16×16 k-mesh, spin-polarised): 36 s on 16 vCPUs (Intel Xeon).", "r²SCAN single point with electric field gradients (6 atoms, 2,000 k-points, spin-polarised): 55 s on 4 vCPUs (Intel Xeon).", "Together these used 13 vCPU-minutes."]}}